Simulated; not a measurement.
{"formula": "HfNb2In", "space_group": "Imm2", "property": "electric field gradients and quadrupole couplings", "method": {"name": "r²SCAN", "program": "dft", "known_error": "In our tests on 74 crystals, 83 quadrupole couplings of various elements lay typically 10% from the measured ones, and within 25% four times in five, though small ones can be far off."}, "notes": ["The gradients are for atoms at rest. Vzz is the tensor's principal value of largest size. A coupling is the size of eQVzz/h, for the isotope's tabulated quadrupole moment Q (Stone, IAEA, INDC(NDS)-0833, 2021). A site's number counts its element's sites in the structure's order.", "Spin–orbit coupling is left out, which can move the gradients at and beside Hf and In. In our tests it moved some heavy elements' by next to nothing, and Bi's in Bi₂Se₃ by over half."], "caution": "Some of these results are doubtful; see the notes after them.", "values": {"sites": {"Hf": {"Vzz_1e21_V_per_m2": 14.2, "asymmetry": 0.74, "isotope": "177Hf", "quadrupole_coupling_size_MHz": 1153, "highest_NQR_line_MHz": 233}, "Nb1": {"Vzz_1e21_V_per_m2": -3.92, "asymmetry": 0.86, "isotope": "93Nb", "quadrupole_coupling_size_MHz": 30.3, "highest_NQR_line_MHz": 4.74}, "Nb2": {"Vzz_1e21_V_per_m2": 1.1, "asymmetry": 0.9, "isotope": "93Nb", "quadrupole_coupling_size_MHz": 8.48, "highest_NQR_line_MHz": 1.31}, "In": {"Vzz_1e21_V_per_m2": -6.13, "asymmetry": 0.39, "Vzz_axis": "along b", "isotope": "115In", "quadrupole_coupling_size_MHz": 114, "highest_NQR_line_MHz": 18.8}}}, "structure": {"cell": {"a": 3.674, "b": 4.767, "c": 9.017}, "sites": [["Hf", "2a", 0, 0, 0], ["Nb", "2a", 0, 0, 0.4718], ["Nb", "2b", 0, 0.5, 0.7465], ["In", "2b", 0, 0.5, 0.2334]], "relaxed_in": "r²SCAN", "starting_structure": "a calculated one from the Alexandria database"}, "ground_state": {"method": "r²SCAN", "program": "dft", "energy_above_hull_meV_per_atom": 88, "magnetic_order": "none"}, "notes_on_the_results": {"notes": ["By Löwdin's projections, In's p orbital along the axis of Vzz holds 0.90 electrons, and the two across it 0.80 each on average. These counts move charge from anions to cations, so they compare only between sites with like neighbours, and to about 0.03 electron. In our tests an imbalance of under 0.2 electron followed the gradient poorly.", "At Hf, Nb1 and Nb2, a coarser mesh of k-points may change the gradient by up to a quarter, or by 0.04 × 10²¹ V/m² where it is small.", "Where the asymmetry is near 1, Vzz's sign and axis say little."]}, "run_times": {"this_property": ["r²SCAN single point with electric field gradients, 2 runs (4 atoms): 12 s (5,488 k-points) and 88 s (15,000 k-points) on 16 vCPUs.", "r²SCAN single point (4 atoms, 2,880 k-points): 77 s on 4 vCPUs (Intel Xeon).", "Together these used 32 vCPU-minutes."]}}